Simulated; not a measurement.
{"material": "A free film of polar orthorhombic (Pca2₁) Hf0.5Zr0.5O2 with (100) faces, 4 layers of cations thick, with its lattice free, bare", "series": ["A free film of polar orthorhombic (Pca2₁) Hf0.5Zr0.5O2 with (100) faces, 4 layers of cations thick, bare. What changes is the strain.", "A free film of polar orthorhombic (Pca2₁) Hf0.5Zr0.5O2 with (100) faces, with its lattice free, bare. What changes is the thickness.", "A free film of a compound in the phase polar orthorhombic (Pca2₁) with (100) faces, 4 layers of cations thick, with its lattice free, bare. What changes is the compound.", "A free film of Hf0.5Zr0.5O2 with faces that come from the fluorite cube's {100}, 4 layers of cations thick, with its lattice free, bare. What changes is the phase and its face."], "method": "Plane-wave PAW DFT in VASP 6.6.1, with static nuclei and a 600 eV cutoff, on a neutral periodic film of Zr4Hf4O16 with 14 Å of vacuum and a dipole correction. It was cut from the crystal's r²SCAN+rVV10 structure (indexed on a cell of 5.248, 5.039 and 5.061 Å at 90.0°, 90.2° and 90.0°), with a face of 5.039 × 5.061 Å at 90.0°. Hf and Zr fill alternate planes, which cross the film. Energies are on a 2×2 k-mesh that is shifted off Γ. Levels are on a 2×2 one with Γ, which can miss a band's edge, and so are HSE06's energies, as differences from r²SCAN+rVV10's. One-shot HSE06 is HSE06's energy and levels on r²SCAN+rVV10's orbitals, without self-consistency. There is no vibrational energy, substrate or electrode. It began as the film that was found at that lattice with the help of the learned potential PET-MAD, whose search is in its own record, and r²SCAN+rVV10 then relaxed its atoms and its face's cell, with steps from PET-MAD. Areas are those before that, and its bonds are compared with the crystal's with that strain undone. That ended out of its phase, so it also freed 1 other form from that lattice. This one ended lowest, and came from another start than the first. The energy gained by freeing the lattice counts from the lower of that start and the first. Every atom was free, with no symmetry. The other functionals' values are single points on that structure and on its crystal's. By our own marks, a film keeps its phase if at most a twentieth of its middle layers' bonds break, as few are new, and as vectors they lie within 0.35 Å of the crystal's on average. A bond that moves by over 1.2 Å counts as broken.", "known_errors": ["r²SCAN+rVV10's bare surface energies, as means over Wulff shapes, against 17 measured on oxides, nearly all by calorimetry on powders: 28% off on average (our mark is 25%), and 7 are too large in size; the changes between them are 79% off (mark 50%), and 37 of 49 go the right way. This missed our marks. The measurements disagree too: monoclinic ZrO2 has 3.45 J/m² by its heat of solution (Radha et al., 2009), and 1.93 by that of adsorbing water (Drazin and Castro, 2015).", "r²SCAN+rVV10's shifts of the outer atoms, against 18 from diffraction on TiO2, Al2O3, MgO and ZnO: 64% off on average (our mark is 40%), and 12 are too large in size; 16 of 18 have the right sign. This missed our marks.", "The crystals' ionisation energies in HSE06, one-shot or self-consistent, against 9 from photoemission on oxides and GaN: 7% off on average (our mark is 10%), and 3 are too large in size; the changes between them are 71% off (mark 50%), and 24 of 27 go the right way. This missed our marks.", "A search with twice the effort, from another seed, found a lower form, by over 0.02 J/m², in 0 of 40 bare films that keep their phase. The largest gain was 0.00 J/m², or 0% of their mean surface energy.", "The records give the forms so found, but a film with no such start may have missed as much.", "In PBEsol, Quantum ESPRESSO's energies for each area differ from VASP's by 1.1% on average, in 82 of our bare films.", "On average over the 306 of our bare Hf0.5Zr0.5O2 films that had both, one-shot HSE06 differs from self-consistent HSE06 by 0.2% in the energy for each area, +0.05 eV (+0.6%) in the ionisation energy and +0.13 eV (+2.4%) in the gap."], "doubts": ["Some of these results are doubtful; see the notes after them."], "thickness_at_the_crystal's_density_nm": 1.05, "r²SCAN+rVV10_phase": "Of the 42 bonds that its middle has as cut, it has broken 3, and it has made 3 new. As vectors they lie 0.61 Å from the crystal's. The coordination there is 6.2. So it has left its phase, as it was cut. Of the compound's crystals that we calculated, each turned and strained to fit, the nearest to its middle is tetragonal (P4₂/nmc), with the atoms a root-mean-square 0.22 Å off, and the next is non-polar orthorhombic (Pbcn), at 0.43 Å. That is no close fit.", "energies": {"about": "The film's energy over that of its crystal, for the area of its two faces, so it's their mean.", "excess_energy_J_per_m2": {"r²SCAN+rVV10": 1.276, "r²SCAN": 0.998, "PBEsol": 0.929, "LDA": 1.207, "one-shot HSE06": 0.82, "HSE06": 0.818, "spread_as_percent_of_the_main_value": 36}, "the_compound's_usual_phase": "monoclinic (P2₁/c)", "the_film's_energy_over_that_phase's_crystal_meV_per_cation": {"r²SCAN+rVV10": 546.3, "r²SCAN": 451.7, "PBEsol": 424.7, "LDA": 523.5, "one-shot HSE06": 392.3, "HSE06": 392.1}, "its_own_crystal's_part_of_that_meV_per_cation": {"r²SCAN+rVV10": 38.7, "r²SCAN": 54.6, "PBEsol": 55.2, "LDA": 43.3, "one-shot HSE06": 66.1, "HSE06": 66.5}}, "r²SCAN+rVV10_stress": {"principal_strains_percent": [8.76, -6.36], "energy_gained_by_freeing_the_lattice_meV_per_cation": 208.2}, "r²SCAN+rVV10_polarisation": {"the_crystal's_bound_charge_by_formal_charges": "0.04 e on each face of the cell (3 μC/cm²), positive on the top"}, "levels_eV": {"the_top's_vacuum_over_the_bottom's": {"r²SCAN+rVV10": 0.0, "r²SCAN": 0.0, "PBEsol": 0.0, "LDA": 0.0, "HSE06": 0.0}, "about_the_edges": "Against the vacuum beside each face. The film's own edges are its last filled and first empty levels, wherever in the film they lie.", "the_film's_own_edges": {"r²SCAN+rVV10": {"top": {"ionisation_energy": 8.43, "electron_affinity": 3.51}, "bottom": {"ionisation_energy": 8.43, "electron_affinity": 3.51}, "gap": 4.92}, "one-shot HSE06": {"top": {"ionisation_energy": 9.22, "electron_affinity": 3.02}, "bottom": {"ionisation_energy": 9.22, "electron_affinity": 3.02}, "gap": 6.19}, "HSE06": {"top": {"ionisation_energy": 9.2, "electron_affinity": 3.13}, "bottom": {"ionisation_energy": 9.2, "electron_affinity": 3.13}, "gap": 6.07}}, "a_triplet's_energy_over_this_state_in_r²SCAN+rVV10": "about 5.4. "}, "r²SCAN+rVV10_structure": {"about": "Coordinations are Hoppe's effective ones, with their weighted bond lengths. An anion's charge is Bader's, with its hydrogens'. A face's anions are those down to 1.2 Å under its outer layer of cations.", "space_group_within_0.05_A": "P-1", "its_cut_leaves_two_like_faces": true, "the_crystal": {"coordination": 6.8, "bond_A": 2.139, "bader_charge_e": 2.67, "anions": ["4 O on 3 cations at 2.11 Å, -1.33 e", "4 O on 4 cations at 2.18 Å, -1.34 e"]}, "layers_of_cations_from_the_top": {"coordination": [5.1, 6.2, 6.2, 5.1], "bond_A": [2.066, 2.109, 2.109, 2.067], "bader_charge_e": [2.61, 2.64, 2.64, 2.61]}, "spacings_between_them_A": [2.423, 2.877, 2.424], "their_changes_from_the_crystal's_percent": [-7.7, 9.6, -7.6], "each_face's_anions_and_any_foreign_ones_inside": {"top": ["2 O on 2 cations at 1.97 Å, -1.24 e", "2 O on 4 cations at 2.22 Å, -1.37 e"], "bottom": ["2 O on 2 cations at 1.97 Å, -1.24 e", "2 O on 4 cations at 2.22 Å, -1.37 e"]}, "cell_A": [[5.11, 0.381, 0.0], [0.383, 5.111, 0.0], [0.0, 0.0, 23.8]], "fractional_positions": {"O": "0.4128 0.9314 0.7064; 0.9211 0.4298 0.7063; 0.9147 0.9332 0.6293; 0.4197 0.4278 0.6290; 0.4177 0.9358 0.5944; 0.9217 0.4299 0.5942; 0.9769 0.9932 0.5182; 0.4826 0.4918 0.5175; 0.5166 0.0328 0.4825; 0.0223 0.5314 0.4818; 0.0775 0.0946 0.4059; 0.5816 0.5887 0.4057; 0.5795 0.0967 0.3710; 0.0846 0.5912 0.3707; 0.0779 0.0945 0.2937; 0.5864 0.5930 0.2936", "Zr": "0.6671 0.6808 0.6636; 0.1664 0.6776 0.5600; 0.8328 0.8470 0.4400; 0.3322 0.8436 0.3365", "Hf": "0.1668 0.1804 0.6610; 0.6642 0.1786 0.5609; 0.3350 0.3459 0.4391; 0.8324 0.3441 0.3390"}}, "notes_on_the_results": {"doubts": ["This film has left the phase that it was cut from, so its values are those of the lowest form that was found, and its energy for each area isn't that phase's surface energy. "]}, "run_times": ["a crystal's r²SCAN+rVV10 relaxation in VASP, with steps from PET-MAD, 5 runs (12 to 24 atoms): 246 to 776 s each on 16 vCPUs (AMD EPYC, Intel Xeon).", "a search of the faces with the learned potential PET-MAD, 2 runs (24 atoms): 161 to 355 s each on 16 vCPUs (AMD EPYC).", "a film's r²SCAN+rVV10 relaxation in VASP, with steps from PET-MAD, 4 runs (24 atoms): 326 to 2,016 s each on 16 vCPUs (AMD EPYC).", "relaxations with the learned potential PET-MAD, 2 runs (24 atoms): 54 to 56 s each on 8 vCPUs (AMD EPYC).", "a film's single points in VASP, in r²SCAN+rVV10, r²SCAN, PBEsol and the LDA, with Bader's charges by critic2 (24 atoms): 536 s on 16 vCPUs (AMD EPYC).", "a film's r²SCAN+rVV10 single point in VASP, as a triplet (24 atoms): 648 s on 16 vCPUs (Intel Xeon).", "a film's one-shot HSE06 single point in VASP, after one in r²SCAN+rVV10 (24 atoms): 208 s on 16 vCPUs (AMD EPYC).", "a film's HSE06 single point in VASP, after one in r²SCAN+rVV10 (24 atoms): 1,112 s on 16 vCPUs (Intel Xeon).", "a crystal's single points in VASP, in r²SCAN+rVV10, r²SCAN, PBEsol and the LDA, with Bader's charges by critic2 (12 atoms): 170 s on 8 vCPUs (AMD EPYC).", "a crystal's one-shot HSE06 single point in VASP, after one in r²SCAN+rVV10, 3 runs (12 atoms): 130 to 210 s each on 8 vCPUs (AMD EPYC).", "a crystal's HSE06 single point in VASP, after one in r²SCAN+rVV10 (12 atoms): 836 s on 16 vCPUs (AMD EPYC).", "a crystal's single points in VASP, in r²SCAN+rVV10, r²SCAN, PBEsol and the LDA, with Bader's charges by critic2, 2 runs (12 atoms): 169 to 322 s each on 16 vCPUs (AMD EPYC).", "a crystal's HSE06 single point in VASP, after one in r²SCAN+rVV10, 2 runs (12 atoms): 929 to 1,161 s each on 32 vCPUs (AMD EPYC)."]}